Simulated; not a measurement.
{"formula": "La6AsP5", "space_group": "C2/m", "property": "Bader charges", "method": {"name": "r²SCAN+rVV10, with Bader's analysis of the density", "program": "our DFT code", "known_error": "In our tests on over 100 crystals, our DFT code's and VASP's mean charges of an element differed by 0.01 e in the median, and by about 0.3 e at most, in perchlorates, where our DFT code's match a calculation with all the electrons."}, "notes": ["A Bader charge is not an oxidation state: in a salt it's usually smaller, and in an alloy it also counts how the atoms share the space.", "Our own script averages the atoms' charges, and gives any maximum of the density on a bond between two like atoms of a non-metal or metalloid to those atoms.", "Electrons between the atoms, as in an electride, count as an atom's unless the density has a maximum there."], "caution": "The crystal's structure or ground state is in some doubt; see the notes after the results.", "values": {"mean_charges_e": {"La": 1.71, "As": -1.65, "P": -1.72}, "mean_basin_volumes_Å3": {"La": 22.5, "As": 34.8, "P": 33.2}}, "structure": {"cell": {"a": 7.436, "b": 12.878, "c": 7.436, "beta": 109.47}, "sites": [["La", "4i", 0.2527, 0, 0.748], ["La", "8j", 0.2478, 0.3317, 0.7484], ["As", "2a", 0, 0, 0], ["P", "2d", 0, 0.5, 0.5], ["P", "4g", 0, 0.3333, 0], ["P", "4h", 0, 0.1662, 0.5]], "relaxed_in": "r²SCAN+rVV10", "starting_structure": "a calculated one from the Alexandria database"}, "ground_state": {"method": "r²SCAN+rVV10", "program": "our DFT code", "energy_above_hull_meV_per_atom": 2, "magnetic_order": "none"}, "notes_on_the_results": {"notes": ["The remaining notes are on the crystal's structure and ground state.", "The ground state's bands, in r²SCAN+rVV10, touch or overlap only slightly, and that functional can close a real gap."]}, "run_times": {"this_property": ["Our DFT code, r²SCAN+rVV10 single point with Bader charges (12 atoms, 256 k-points): 20 s on 16 vCPUs (AMD EPYC)."]}}